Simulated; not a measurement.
{"fragment": "CH3CH2CH2CH3", "formula": "C4H10", "face": "Pt(111)", "about": "Part of a network of reactions for the thermal atomic layer deposition of Pt on itself. The slab was cut from the crystal at rev-vdW-DF2's lattice (a = 3.954 Å), and is 6.8 Å thick, with its lowest 50% of atoms held. In rev-vdW-DF2's tests of this slab with Cl, CO and an adatom, a finer k-mesh than the energies' moved an energy of adsorption by up to 0.02 eV (1.5%), a wider cell (where the site was the same) by 0.03 eV (1.7%), and more held layers by 0.04 eV (2.7%), where the percentages are of those energies' mean size.", "method": "Plane-wave PAW DFT. rev-vdW-DF2 made the structures and vibrations, from starts that learned potentials proposed, and r²SCAN+rVV10, optB88-vdW and RPBE are single points on those structures. optB88-vdW is close kin to rev-vdW-DF2, so their agreement shows little, and RPBE has no dispersion, so it binds large fragments too weakly. A star marks what is adsorbed. Each fragment is alone in its cell on a clean face, where a film that grows is crowded and rough. Energies are electronic, with no zero-point energy unless they say so. The slab is Pt76, with its lowest 38 atoms held, in a cell of 1.29 nm² by 25 Å, with a dipole correction. Its k-mesh is 2×2 shifted for structures and 3×3 shifted for energies, which are extrapolated from a Gaussian smearing of 0.2 eV. Each energy had a search for lower electronic states. rev-vdW-DF2's also tested for a magnet, and the other methods have spin only where it found one. Free molecules and solids were relaxed in rev-vdW-DF2 too, in cells and meshes of their own, and each method has one cutoff for them and the slab. Atoms count as bonded within 1.22 times the sum of their covalent radii plus 0.1 Å, and hollows of different stacking aren't told apart. Wavenumbers are with the slab held still, so by the reduced mass the stretch of a bond to one of its atoms is too low, by up to about half where that atom is much the lighter.", "search": "The learned potential PET-MAD relaxed 112 starts, which were made by docking it at random sites. It then tried 64 changes to the lowest. Another learned potential relaxed 144 more starts. DFT relaxed 4 of the proposed structures.", "known_errors": ["Against 9 binding energies of H, O and small molecules on Ru, Rh and Ir, derived from measurements, the mean absolute error was 0.33 eV (29% of the mean size) in rev-vdW-DF2, 0.49 (43%) in r²SCAN+rVV10, 0.33 (29%) in optB88-vdW and 0.29 (25%) in RPBE. In rev-vdW-DF2, all of them were too strong. RPBE's error is mostly that of NH₃ and two alkanes, which it binds too weakly or not at all. In rev-vdW-DF2, 7 differences between them of over 0.2 eV (0.61 on average) were 25% off, and 100% had the right sign. So rev-vdW-DF2 missed our pass mark (0.2 eV and 25%, with differences under 50% off and 85% right in sign). Trends between faces are barely tested. No measured case had a halogen, a precursor or a large ligand, or was on Mo or a compound.", "A random 75 early fragments were searched again, about three times as hard and from another seed. In rev-vdW-DF2 that found a state over 0.1 eV lower (3% of a mean formation energy) in 6 of them, by at most 0.8 eV. The larger ones among them had had about 50 to 65 starts on PET-MAD, where later ones have 112."], "adsorption_energy_eV": {"reaction": "CH3CH2CH2CH3(g) → CH3CH2CH2CH3*", "rev-vdW-DF2": -0.56, "r²SCAN+rVV10": -0.73, "optB88-vdW": -0.66, "RPBE": 0.36, "range": "1.09 eV, 189% of their mean size (0.17 eV without RPBE)", "signs": "differ, but only by RPBE's"}, "formation_energy_eV": {"reaction": "4 CH4(g) → CH3CH2CH2CH3* + 3 H2(g)", "rev-vdW-DF2": 1.39, "r²SCAN+rVV10": 1.48, "optB88-vdW": 1.3, "RPBE": 2.74, "range": "1.44 eV, 83% of their mean size (0.18 eV without RPBE)", "signs": "agree"}, "desorption": {"about": "Whole, by detailed balance with an ideal gas, assuming that every collision sticks with no barrier, on 15 sites a nm². It may react sooner. The adsorbate's atoms vibrate harmonically on a rigid slab, with imaginary modes and those under 50 cm⁻¹ raised to that, which understates the entropy of what is loosely bound.", "°C": [200, 300, 400], "rev-vdW-DF2_zero_point_change_on_adsorbing_eV": -0.05, "free_energy_of_adsorption_at_10_Pa_eV": {"rev-vdW-DF2": [0.55, 0.78, 1.01], "r²SCAN+rVV10": [0.38, 0.61, 0.84], "optB88-vdW": [0.45, 0.68, 0.91]}, "log10_rate_constant_per_s": {"rev-vdW-DF2": [9.8, 10.8, 11.5], "r²SCAN+rVV10": [8.1, 9.3, 10.2], "optB88-vdW": [8.8, 10.0, 10.8], "range": [1.7, 1.5, 1.3]}, "unbound_at_this_structure_or_too_weakly_bound_for_a_rate_in": ["RPBE"]}, "in_rev-vdW-DF2": {"bonded": "no bond to the slab", "bonds_to_the_slab_Å": "none, and the nearest contact is 2.39 Å", "own_bonds_Å": {"C1–C5": 1.52, "C5–C8": 1.52, "C8–C11": 1.52}, "bader_charge_e": 0.05, "bader_charges_e": {"C1": 0.02, "C5": 0.04, "C8": 0.04, "C11": 0.02}, "work_function_eV": {"clean": 5.95, "with_it": 5.49}, "largest_move_of_a_slab_atom_Å": 0.01, "wavenumbers_cm-1": "26 50 56 84 93 124 161 238 264 273 423 683 765 822 916 947 1002 1050 1128 1129 1216 1246 1267 1325 1346 1347 1375 1391 1409 1412 1428 1431 2683 2701 2799 2804 2922 2931 2960 2964 3005 3006", "structure_Å": "C1 0.00 0.00 3.34; H2 0.37 1.04 3.31; H3 0.41 -0.49 4.24; H4 0.44 -0.53 2.46; C5 -1.52 -0.07 3.31; H6 -1.89 0.46 2.39; H7 -1.95 0.49 4.16; C8 -2.07 -1.49 3.30; H9 -1.70 -2.01 2.38; H10 -1.64 -2.06 4.15; C11 -3.59 -1.56 3.34; H12 -3.96 -2.59 3.30; H13 -4.00 -1.08 4.24; H14 -4.03 -1.03 2.47"}, "run_times": ["a search for a fragment's poses with the learned potential PET-MAD (90 atoms): 579 s on 16 vCPUs (AMD EPYC).", "relaxations with a learned potential, and not DFT (90 atoms): 22 s on one shared H100.", "rev-vdW-DF2 relaxation of a slab, 5 runs (76 to 90 atoms): 85 to 583 s each on 16 vCPUs (AMD EPYC, Intel Xeon).", "rev-vdW-DF2 single point on a slab, with a search for lower electronic states, 3 runs (76 to 90 atoms): 26 to 482 s each on 16 vCPUs (AMD EPYC).", "r²SCAN+rVV10 single point on a slab, with a search for lower electronic states, 2 runs (76 to 90 atoms): 201 to 233 s each on 16 vCPUs (AMD EPYC).", "optB88-vdW single point on a slab, with a search for lower electronic states, 2 runs (76 to 90 atoms): 87 to 106 s each on 16 vCPUs (AMD EPYC).", "RPBE single point on a slab, with a search for lower electronic states, 2 runs (76 to 90 atoms): 88 to 96 s each on 16 vCPUs (AMD EPYC, Intel Xeon).", "rev-vdW-DF2 force constants of an adsorbate by finite differences in the DFT code, 3 runs (90 atoms): 492 to 1,040 s each on 16 vCPUs (AMD EPYC, Intel Xeon)."]}